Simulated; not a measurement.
{"formula": "Ag2Zn7Ga2", "space_group": "C2/m", "property": "optical response and colour of a metal", "method": {"name": "r²SCAN", "program": "dft", "known_error": "In our tests on 21 metals, its reflectance near 633 nm missed the measured one by 4 percentage points in the median, but by 19 to 28 in copper, TiN and AuAl₂, and in an earlier test by 38 in VN."}, "notes": ["The spectrum is that of independent particles, without local fields or spin–orbit coupling. The free electrons' damping isn't calculated, but taken as 0.1 eV. The transitions between bands are smeared by 0.1 eV, and their lifetimes, which would smooth peaks and dips, are left out.", "A reflectance is a flat surface's at normal incidence, and the colour is that of its mirror reflection in daylight. They and ε are means over polarisations. The film is free-standing and has that mean ε, and the sunlight is AM1.5G. The sphere is far smaller than the wavelength, and a value for a range is a mean over photon energy. The dip is the lowest clear local minimum from 390 to 750 nm, and its place is only rough.", "The lowest plasmon is taken as the first energy at which ε₁ rises through zero with an ε₂ under 2, or under 5 if that zero is sharp. The strongest peak of energy loss can lie far higher. Over 8 eV ε₁ often grazes zero, so the plasmon can be many eV wide, and another zero could have counted. Its energy hasn't been tested against measurement."], "values": {"unscreened_plasma_energy_of_free_electrons_eV": 7.03, "least_unscreened_plasma_energy_over_polarisations_eV": 6.33, "polarisation_of_plasmon_and_onset": "in the direction in which the crystal conducts best", "lowest_plasmon_eV": 11.75, "interband_onset_eV": null, "reflectance_percent": {"450 nm": 75, "550 nm": 75, "633 nm": 75, "650 nm": 75}, "permittivity_at_633_nm": {"ε1": -21, "ε2": 26}, "dip_in_reflectance": {"wavelength_nm": 580, "reflectance_percent": 74}, "interband_ε2": {"0.5 eV": 108, "0.75 eV": 77, "1 eV": 60, "1.25 eV": 44, "1.5 eV": 36, "2 eV": 25, "3 eV": 13, "5 eV": 2.3}, "plasmonic_quality_−ε1/ε2_at_633_nm": 0.84, "colour_CIELAB": {"L*": 89, "a*": 0, "b*": -1, "C*": 1}, "sunlight_absorbed_by_an_opaque_piece_percent": 22, "daylight_through_a_10_nm_film_percent": 14, "width_of_hyperbolic_range_eV": 0.0, "absorption_of_a_small_sphere_in_water_um2_per_um3": {"400 to 700 nm": 7.8, "700 to 1350 nm": 2.3}, "mean_interband_ε2_from_800_to_2500_nm": 61}, "structure": {"cell": {"a": 6.942, "b": 8.252, "c": 6.418, "beta": 107.6}, "sites": [["Ag", "4i", 0.3964, 0, 0.176], ["Zn", "2a", 0, 0, 0], ["Zn", "4i", 0.214, 0, 0.5199], ["Zn", "8j", 0.1717, 0.2715, 0.163], ["Ga", "4h", 0, 0.2615, 0.5]], "relaxed_in": "r²SCAN", "starting_structure": "a calculated one from the Alexandria database"}, "ground_state": {"method": "r²SCAN", "program": "dft", "energy_above_hull_meV_per_atom": 79, "magnetic_order": "none"}, "notes_on_the_results": {"notes": ["The free electrons' plasma energy is 7.03 eV (8.2 nearly perpendicular to the bc plane, 6.4 along b and 6.3 at 3° from c). The plasmon is given for light polarised in the direction in which the crystal conducts best. With the transitions between bands, the lowest plasmon lies at 11.75 eV, where that polarisation's ε₁ rises through zero and ε₂, with the free electrons' part, is 0.94.", "For light polarised in the direction in which the crystal conducts best, the ε₂ of the transitions between bands is already over 1 at 0.3 eV, the lowest energy that is looked at, so no onset is given. A clear window, in which it stays under 1 just above the plasmon, is looked for only where the plasmon lies under 5 eV.", "At 633 nm, by axis, ε is −36 + 21i nearly perpendicular to the bc plane, −14 + 30i along b and −14 + 26i at 8° from c. Depending on the polarisation, the reflectance runs from 69 to 86%, a contrast of 17 points.", "The absorption of a small sphere of it in water has no strong, clear peak between 0.5 and 5 eV, but rises to 130 μm² per μm³ by 5 eV. The sphere's plasmon needs ε₁ near −3.5 and a small ε₂."]}, "run_times": {"this_property": ["r²SCAN single point with independent-particle optics (11 atoms, 360 k-points, 180-point k-mesh for the optics, 128 bands, k·p interpolation between the k-points): 71 s on 16 vCPUs (AMD EPYC)."]}}